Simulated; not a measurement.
{"material": "amorphous SiO₂/largely crystalline HfO₂ with an oxide layer of 50% Mo and 50% Tm", "family": "dipole layers between amorphous silica and largely crystalline hafnia", "design": {"dopant": "Mo", "codopant": "Tm", "share": 50}, "added_cations_1e14_per_cm2": {"Mo": 3.63, "Tm": 3.63}, "method": "Learned potentials made this structure. NEP89 quenched the two films, and PET-MAD relaxed them, and then, with every mass set to 25 u, melted the middle of the stack at 5000 K, held it at 3200 K for 4.5 ps, cooled it to 1400 K in 9 ps and then to 100 K, and relaxed it. r²SCAN in our DFT code at 500 eV (PAW, Γ point, dipole correction) then relaxed it for up to 12 steps, towards 0.12 eV/Å. Atoms tagged 0 stayed where the potentials put them, and those tagged 2 moved as one body. The undoped stacks' and crystalline oxides' values were calculated beforehand in our DFT code, with the same PAW files. A threshold shift is the vacuum step of a blank, which is the same stack with a layer of HfO₂, less this stack's. The learned potential is poor for open 4f shells, so it melted Lu in place of Tm, and only the DFT relaxation tells the two apart. There Tm is trivalent, with its 4f electrons held in the core, so their levels are left out of the gap.", "check_against_measurements": "This method missed its check: for six elements, differences between mean shifts were 0.32 V off, where 0.25 was allowed and predicting no change gives 0.44. That supports a large change's direction, and not its size. The other quantities are unchecked. No measured shift was compared for Mo. No measured shift was compared for Tm.", "limits": "There is no silicon channel, gate metal or fixed charge, and the layer was put at the interface by hand. The potentials have no explicit long-range electrostatics. PET-MAD's energies favour large dipoles more than r²SCAN's do, so it probably exaggerates differences between layers. The slab's free faces can set its gap. The melt's height is fixed by an assumed volume for each oxide, which the added thickness mostly repeats.", "note": "This is one small glass. Its step scatters from glass to glass by 0.6 to 1.2 V, depending on the layer, so only the mean of many is a prediction. A state's shares are as our DFT code divides it among the atoms, and another division would give other shares.", "caution": "Some of these results are doubtful; see the notes after them.", "zero_of_the_shifts": "The blank only adds HfO₂ to HfO₂, which should shift nothing, yet its vacuum step lies 0.26 ± 0.05 V from that of the stack with no layer, for an unknown cause. So the zero of these shifts is unsure by about that much, and those from the blank were mostly more negative than the measured ones. This layer's mean shift is negative from the blank and positive from the stack with no layer, so the calculation doesn't show which way it moves a threshold.", "threshold_shift_of_all_cells_V": {"mean": -0.023, "standard_error": 0.073, "cells": 126, "mean_from_the_stack_with_no_layer": 0.239}, "r2SCAN": {"vacuum_step_hafnia_less_silica_eV": 0.273, "slab_gap_eV": 1.954, "highest_filled_state_shares": {"Si": 0.0, "O": 0.95, "Hf": 0.05, "Tm": 0.0, "Mo": 0.0}, "lowest_empty_state_shares": {"Si": 0.02, "O": 0.38, "Hf": 0.0, "Tm": 0.01, "Mo": 0.59}, "threshold_shift_V": -0.669, "largest_force_left_eV_per_angstrom": 0.469, "dopants": {"Mo": {"effective_coordination_number": 4.53, "oxygen_bond_angstrom": 1.839, "share_of_its_oxygens_on_Si": 0.29, "share_of_its_oxygens_on_Hf": 0.43}, "Tm": {"effective_coordination_number": 6.1, "oxygen_bond_angstrom": 2.253, "share_of_its_oxygens_on_Si": 0.3, "share_of_its_oxygens_on_Hf": 0.5}}, "Si_O_Si_bridges": 41, "oxygens_on_one_Si": 14, "O_O_bonds": 0}, "structure_from_the_learned_potentials": {"cell_angstrom": [10.5, 10.5, 31.0], "elements": "Si O O Si Si Si Si O O Si Si O Si O O O O O O Si O O Si O O O O Si O Si O Si O O O O O O Si O O O Si O Si O Si Si O Si O Si Si O O Si O O O O O O O Si O Si O O O O O O O O O O Hf O O O O O O Hf Hf O Hf Hf Hf Hf O Hf O O Hf Hf Hf O O O O O O Hf Hf O O O O O O O Hf O O Hf O O O O O Hf O Hf O O O O O O O Hf O Hf O Hf Hf O O O Hf O Hf Hf Tm O O O Tm O Tm O O O Tm O Mo O Mo O O O O Mo O O O O Mo O", "tags": "11100111110010101000110110011010100010101011100001110010100110110111010111121121121111111211121121112122112111212211122121112212122112112111221111111111111111111111111111", "positions_angstrom": [[0.498, 8.236, 13.944], [4.418, 4.71, 10.669], [4.151, 8.454, 12.166], [3.596, 3.694, 6.733], [5.059, 10.08, 8.553], [8.847, 4.414, 11.86], [9.786, 6.16, 15.797], [8.625, 0.254, 14.543], [3.09, 1.906, 13.764], [3.589, 7.635, 13.41], [6.963, 6.134, 8.321], [6.933, 4.547, 8.611], [9.555, 9.712, 11.326], [4.485, 0.013, 5.343], [6.546, 5.694, 14.249], [4.47, 0.942, 7.857], [3.314, 0.307, 11.992], [0.477, 1.61, 8.0], [4.698, 9.013, 7.405], [1.615, 8.083, 7.192], [9.473, 7.329, 16.892], [10.296, 5.901, 9.441], [4.222, 6.594, 6.686], [10.411, 4.267, 11.451], [7.958, 3.572, 10.83], [10.227, 4.294, 7.342], [6.672, 10.283, 8.72], [4.504, 9.876, 11.51], [0.931, 1.176, 15.516], [5.058, 1.201, 6.34], [2.827, 2.769, 16.077], [3.952, 9.093, 5.942], [10.118, 10.332, 9.911], [4.401, 7.62, 5.405], [2.312, 8.982, 5.983], [0.42, 6.954, 7.12], [0.375, 9.099, 15.327], [8.428, 6.353, 7.618], [4.298, 3.304, 9.812], [5.656, 6.439, 7.429], [10.387, 6.744, 14.379], [4.059, 3.789, 8.281], [2.621, 1.779, 12.065], [3.252, 2.372, 10.627], [7.168, 3.227, 9.493], [4.502, 2.638, 5.889], [7.608, 0.792, 7.821], [0.862, 3.185, 7.817], [8.03, 2.126, 8.692], [7.615, 7.237, 11.177], [4.577, 7.726, 14.709], [0.775, 4.902, 10.254], [9.959, 5.845, 7.859], [2.048, 3.235, 6.717], [8.563, 8.5, 10.909], [10.395, 0.1, 8.254], [6.882, 6.91, 9.764], [1.39, 3.783, 9.244], [3.802, 5.15, 6.085], [4.382, 9.663, 9.916], [6.009, 10.381, 11.863], [8.996, 0.065, 7.392], [8.427, 5.273, 15.877], [3.258, 5.163, 11.675], [0.916, 9.347, 7.993], [2.549, 1.384, 15.206], [5.74, 2.577, 9.88], [8.717, 0.422, 12.068], [6.688, 1.162, 6.505], [1.999, 5.764, 10.871], [2.917, 7.122, 7.601], [8.705, 3.681, 13.284], [3.973, 2.469, 21.347], [1.495, 3.774, 21.096], [8.226, 7.751, 19.244], [6.841, 0.349, 25.657], [7.857, 3.312, 19.668], [2.751, 3.87, 12.55], [8.771, 6.126, 24.017], [4.199, 5.219, 20.746], [2.386, 4.302, 18.47], [10.035, 4.085, 23.276], [6.125, 1.85, 16.258], [0.143, 0.621, 19.579], [10.068, 7.511, 19.939], [6.412, 4.607, 18.653], [2.201, 6.02, 17.371], [5.183, 7.036, 21.192], [0.295, 2.48, 22.307], [5.369, 5.926, 24.527], [9.289, 7.7, 21.91], [5.75, 2.296, 22.656], [7.449, 1.83, 18.514], [3.682, 9.517, 24.485], [4.797, 8.002, 17.426], [10.434, 5.987, 22.801], [7.708, 7.704, 23.311], [0.943, 6.426, 18.872], [9.118, 2.636, 15.687], [0.532, 9.089, 20.644], [6.753, 4.927, 25.501], [8.863, 10.436, 20.4], [0.473, 7.626, 23.781], [5.601, 9.968, 24.467], [3.661, 0.862, 20.08], [6.686, 8.433, 21.6], [7.515, 2.792, 23.567], [6.266, 6.209, 22.705], [6.552, 3.24, 21.063], [5.442, 7.901, 19.293], [2.093, 2.589, 23.402], [3.703, 10.315, 21.688], [2.845, 0.66, 23.229], [6.167, 7.996, 24.637], [0.358, 2.429, 18.346], [7.198, 9.481, 19.92], [2.664, 8.046, 17.199], [6.486, 0.381, 22.85], [4.727, 4.212, 23.504], [6.263, 9.676, 14.388], [3.615, 6.657, 25.029], [3.057, 4.158, 22.388], [10.181, 5.684, 20.854], [1.652, 9.772, 16.916], [8.65, 9.383, 23.928], [9.994, 0.917, 23.372], [2.18, 0.21, 18.729], [9.006, 2.513, 25.606], [9.65, 2.685, 20.575], [1.942, 5.752, 22.994], [4.562, 1.403, 24.053], [4.457, 4.269, 19.011], [7.263, 9.968, 17.798], [8.283, 1.041, 24.487], [4.199, 5.979, 17.815], [10.32, 9.42, 22.661], [8.407, 4.168, 24.702], [4.737, 3.864, 14.602], [1.319, 1.03, 21.224], [6.4, 7.392, 16.468], [2.565, 7.784, 23.785], [1.56, 9.716, 23.533], [0.489, 4.298, 19.467], [0.346, 3.042, 16.376], [10.066, 1.915, 13.608], [5.604, 0.253, 19.807], [4.629, 2.224, 18.564], [6.641, 1.918, 13.625], [8.834, 9.404, 16.336], [1.04, 1.632, 12.16], [7.305, 3.604, 14.952], [4.804, 10.071, 17.424], [1.033, 3.507, 14.46], [3.702, 7.65, 22.186], [7.714, 6.164, 17.807], [10.455, 8.998, 12.577], [6.51, 7.415, 14.314], [2.721, 5.499, 15.401], [5.948, 0.976, 17.745], [8.415, 5.964, 11.776], [6.616, 7.624, 12.44], [8.124, 7.97, 14.677], [0.422, 5.156, 16.527], [7.157, 0.292, 13.362], [9.064, 4.699, 18.751], [2.08, 7.993, 13.744], [10.325, 10.007, 17.833], [3.082, 10.481, 15.695], [3.011, 4.002, 14.489], [3.731, 6.093, 12.892]]}, "structure_after_r2SCAN": {"cell_angstrom": [10.5, 10.5, 31.0], "elements": "Si O O Si Si Si Si O O Si Si O Si O O O O O O Si O O Si O O O O Si O Si O Si O O O O O O Si O O O Si O Si O Si Si O Si O Si Si O O Si O O O O O O O Si O Si O O O O O O O O O O Hf O O O O O O Hf Hf O Hf Hf Hf Hf O Hf O O Hf Hf Hf O O O O O O Hf Hf O O O O O O O Hf O O Hf O O O O O Hf O Hf O O O O O O O Hf O Hf O Hf Hf O O O Hf O Hf Hf Tm O O O Tm O Tm O O O Tm O Mo O Mo O O O O Mo O O O O Mo O", "tags": "11100111110010101000110110011010100010101011100001110010100110110111010111121121121111111211121121112122112111212211122121112212122112112111221111111111111111111111111111", "positions_angstrom": [[0.53, 8.431, 13.851], [4.527, 4.908, 10.612], [4.377, 9.012, 12.56], [3.596, 3.694, 6.733], [5.059, 10.08, 8.553], [8.966, 4.603, 11.773], [9.849, 6.412, 15.73], [8.634, 0.548, 14.387], [3.087, 2.086, 13.435], [3.666, 7.93, 13.474], [6.963, 6.134, 8.321], [6.933, 4.547, 8.611], [9.573, 9.789, 11.236], [4.485, 0.013, 5.343], [6.618, 6.102, 14.158], [4.47, 0.942, 7.857], [3.051, 0.335, 11.586], [0.477, 1.61, 8.0], [4.698, 9.013, 7.405], [1.615, 8.083, 7.192], [9.546, 7.634, 16.757], [10.303, 5.921, 9.423], [4.222, 6.594, 6.686], [10.563, 4.515, 11.5], [8.197, 3.66, 10.721], [10.227, 4.294, 7.342], [6.672, 10.283, 8.72], [4.487, 10.138, 11.445], [1.027, 1.434, 15.441], [5.058, 1.201, 6.34], [3.072, 2.903, 15.792], [3.952, 9.093, 5.942], [10.195, 10.443, 9.889], [4.401, 7.62, 5.405], [2.312, 8.982, 5.983], [0.42, 6.954, 7.12], [0.369, 9.376, 15.161], [8.428, 6.353, 7.618], [4.37, 3.468, 9.84], [5.656, 6.439, 7.429], [10.46, 6.943, 14.301], [4.059, 3.789, 8.281], [2.502, 1.798, 11.861], [3.27, 2.647, 10.696], [7.235, 3.26, 9.512], [4.502, 2.638, 5.889], [7.608, 0.792, 7.821], [0.862, 3.185, 7.817], [8.03, 2.126, 8.692], [7.667, 7.377, 11.047], [4.618, 7.898, 14.813], [0.884, 5.006, 10.207], [9.959, 5.845, 7.859], [2.048, 3.235, 6.717], [8.694, 8.549, 10.691], [10.395, 0.1, 8.254], [6.869, 6.982, 9.702], [1.39, 3.783, 9.244], [3.802, 5.15, 6.085], [4.455, 9.583, 9.93], [5.876, 10.906, 11.732], [8.996, 0.065, 7.392], [8.456, 5.603, 15.774], [3.375, 5.537, 11.548], [0.916, 9.347, 7.993], [2.626, 1.577, 14.931], [5.788, 2.698, 9.971], [8.63, 0.47, 11.88], [6.688, 1.162, 6.505], [2.125, 5.969, 10.613], [2.917, 7.122, 7.601], [8.769, 3.935, 13.209], [3.931, 3.29, 20.786], [1.446, 4.488, 20.818], [8.282, 8.38, 18.943], [6.82, 1.07, 25.315], [7.861, 3.864, 19.391], [2.712, 4.426, 12.54], [8.75, 6.846, 23.674], [4.171, 5.972, 20.514], [2.527, 4.756, 18.305], [10.014, 4.806, 22.933], [6.232, 2.392, 16.012], [0.277, 1.064, 19.327], [10.19, 8.198, 19.515], [6.436, 5.067, 18.326], [2.4, 6.403, 17.152], [5.147, 7.77, 20.862], [0.27, 3.196, 22.002], [5.348, 6.646, 24.184], [9.274, 8.402, 21.544], [5.725, 3.027, 22.348], [7.484, 2.308, 18.344], [3.66, 10.237, 24.142], [4.857, 8.478, 17.048], [10.404, 6.716, 22.441], [7.686, 8.424, 22.968], [1.076, 6.971, 18.566], [9.165, 2.931, 15.587], [0.711, 9.657, 20.39], [6.732, 5.647, 25.158], [9.0, 10.977, 20.239], [0.452, 8.347, 23.438], [5.58, 10.688, 24.124], [3.686, 1.503, 19.709], [6.653, 9.154, 21.292], [7.494, 3.512, 23.225], [6.231, 6.928, 22.36], [6.37, 3.941, 20.647], [5.554, 8.436, 18.926], [2.072, 3.309, 23.059], [3.828, 11.134, 21.405], [2.824, 1.381, 22.887], [6.146, 8.716, 24.294], [0.421, 2.869, 18.212], [7.289, 10.096, 19.632], [2.745, 8.454, 16.946], [6.465, 1.102, 22.507], [4.706, 4.933, 23.161], [6.263, 9.961, 14.195], [3.593, 7.377, 24.686], [3.023, 4.907, 22.063], [10.19, 6.404, 20.479], [1.668, 10.105, 16.687], [8.628, 10.103, 23.586], [9.972, 1.638, 23.03], [2.242, 0.691, 18.398], [8.985, 3.233, 25.264], [9.592, 3.409, 20.366], [1.921, 6.472, 22.652], [4.54, 2.123, 23.711], [4.574, 4.695, 19.001], [7.353, 10.533, 17.542], [8.262, 1.762, 24.145], [4.352, 6.463, 17.586], [10.291, 10.118, 22.328], [8.386, 4.889, 24.359], [4.835, 4.181, 14.312], [1.359, 1.694, 20.922], [6.664, 8.068, 16.232], [2.543, 8.505, 23.442], [1.539, 10.436, 23.19], [0.484, 4.939, 19.17], [0.384, 3.346, 16.246], [10.065, 2.182, 13.568], [5.603, 0.766, 19.458], [4.681, 2.723, 18.228], [6.77, 2.247, 13.442], [8.794, 9.647, 16.17], [0.934, 1.811, 12.012], [7.32, 3.98, 14.827], [4.901, 10.572, 17.04], [1.098, 3.697, 14.37], [3.663, 8.436, 21.826], [7.667, 6.691, 17.654], [10.48, 9.141, 12.471], [6.609, 7.821, 14.127], [2.801, 5.761, 15.198], [6.003, 1.466, 17.469], [8.416, 6.106, 11.688], [6.7, 7.94, 12.238], [8.268, 8.278, 14.383], [0.493, 5.428, 16.471], [7.17, 0.595, 13.18], [9.054, 5.24, 18.487], [2.111, 8.175, 13.654], [10.38, 10.16, 17.743], [3.092, 10.605, 15.268], [3.102, 4.24, 14.346], [3.961, 6.595, 12.584]]}, "notes_on_the_results": {"known_limit": "Where our DFT code holds a lanthanide's 4f shell in the core, it uses pslibrary's PAW files with an added f projector. That projector was set by agreement with VASP, so a repeat in VASP isn't wholly independent. "}, "run_times": ["melt and quench of 2 cells with the learned potential PET-MAD, 64 runs (170 atoms): 2,460 to 6,256 s each on 4 vCPUs (AMD EPYC, Intel Xeon).", "r²SCAN relaxation in our DFT code, 127 runs (170 atoms): 142 to 1,276 s each on 16 vCPUs (AMD EPYC, Intel Xeon).", "HSE06 single point in our DFT code, 4 runs (170 atoms): 620 to 1,234 s each on 16 vCPUs (AMD EPYC, Intel Xeon)."]}